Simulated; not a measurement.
{"formula": "K3MgPu2O9", "space_group": "P-3m1", "property": "effective masses", "method": {"name": "r²SCAN without spin–orbit coupling or phonons, as the bare bands' conductivity masses, averaged over each edge's carriers at 300 K", "program": "The DFT code and BoltzTraP2 26.3.1"}, "notes": ["A carrier's mass is the harmonic mean over directions.", "The distance to the next band is the least at one k-point, among the states within 0.1 eV of the edge.", "The masses are averaged over magnetic domains.", "A density-of-states mass is that of one band with both spins which would hold as many carriers.", "The moments are held in their order, which a real crystal may have lost at 300 K. Another order, even of nearly the same energy, can halve or double a heavy mass.", "In reality an actinide's 5f bands are much changed by spin–orbit coupling and by correlation, which are left out, so the figures for any edge that is made of them are only a rough guide.", "The remaining notes are on the crystal's structure and ground state.", "A partly filled 5f shell has several states in r²SCAN, and a calculation can end in one that is up to 0.1 eV per atom above the lowest, with another gap and another ranking of the magnetic orders.", "r²SCAN puts the filled 5f levels of plutonium too high and the empty ones too low, so the real gap may be much wider than r²SCAN's, as it was by 1.5 to 2 eV in our tests of three dioxides.", "With spin–orbit coupling a gap in r²SCAN is usually too narrow, so it needn't be nearer the real one than the gap without.", "r²SCAN can choose the wrong magnetic order, or give one to a crystal that really has none."], "caution": "Some of these results are doubtful; see the notes after them.", "structure": {"cell": {"a": 5.845, "c": 7.179}, "sites": [["K", "1a", 0, 0, 0], ["K", "2d", "1/3", "2/3", 0.3409], ["Mg", "1b", 0, 0, 0.5], ["Pu", "2d", "1/3", "2/3", 0.8235], ["O", "3e", 0.5, 0, 0], ["O", "6i", 0.1721, 0.8279, 0.6714]], "relaxed_in": "r²SCAN", "starting_structure": "a calculated one from the Alexandria database"}, "values": {"electron_mass_mₑ": 5.0, "electron_masses_by_direction_mₑ": {"in the ab plane": 3.6, "along c": 28}, "electron_density_of_states_mass_mₑ": 3.5, "effective_density_of_conduction_states_at_300_K_per_cm3": 1.6e+20, "conduction_bottom_at": "A", "distance_to_the_next_conduction_band_of_its_spin_eV": 0.16, "distance_to_the_conduction_bottom_of_the_other_spin_eV": 0.19, "hole_mass_mₑ": 5.8, "hole_masses_by_direction_mₑ": {"in the ab plane": 4.9, "along c": 9.1}, "hole_density_of_states_mass_mₑ": 3.1, "effective_density_of_valence_states_at_300_K_per_cm3": 1.4e+20, "valence_top_at": "M", "distance_to_the_next_valence_band_of_its_spin_eV": 0.82, "distance_to_the_valence_top_of_the_other_spin_eV": 0.96}, "ground_state": {"method": "r²SCAN", "program": "dft", "energy_above_hull_meV_per_atom": 53, "magnetic_order": "ferrimagnetic", "kind_of_order_is_decided_in_this_method": false}, "notes_on_the_results": {"notes": ["The gap of these bands, 0.52 eV, is well under HSE06's, 2.26, so their edges may be other states than the real ones, or have other shapes.", "The remaining notes are on the crystal's structure and ground state.", "The ground state's moments on plutonium are the spins alone, without the orbital moments that spin–orbit coupling brings. The real moments on plutonium, and their order, may be quite different, or they may vanish.", "The magnetic order is undecided, since the lowest states are too close to rank with confidence.", "A distortion to a lower symmetry strains the crystal by up to 0.3% and shifts atoms by up to 0.06 Å, which is averaged out in the structure that is given."], "on_the_method": {"known_error": "We have no test on magnets or on bands as narrow as its electrons' and holes', whose masses depend strongly on the functional, and whose real carriers often hop as small polarons."}}, "run_times": {"this_property": ["r²SCAN single point with band energies, 4 runs (15 atoms, 180 k-points, spin-polarised): from 73 s (bands at 69 k-points) to 4.7 min (bands at 320 k-points) on 16 vCPUs (Intel Xeon), summing to 10 min.", "BoltzTraP2, band interpolation and Boltzmann transport (15 atoms, 7 bands, 315 irreducible k-points): 4 s on 4 vCPUs (AMD EPYC).", "Together these used 2.7 vCPU-hours."]}}